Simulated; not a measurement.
{"formula": "Bi2Ge3O9", "space_group": "P6_3/m", "property": "Seebeck coefficient against doping and temperature", "of": {"carriers": "electrons"}, "method": {"name": "Boltzmann equation at a constant relaxation time, on HSE06's bands with spin–orbit coupling, as our own script fitted them to its levels and r²SCAN's", "program": "The DFT code and BoltzTraP2 26.3.1", "known_error": "In our only tests with gaps over 1 eV in r²SCAN, on three oxides and TiCoSb, whose gaps reach 2.2 eV, it fell short of all 14 measured coefficients, typically by a third. Our checks add no k-points between the lines that a note describes, so a value can occasionally be off by several times what they show, above all where many bands cross near an edge, as in a supercell."}, "notes": ["Each mass is that of one parabolic band with as many electrons and the same conductivity or Seebeck coefficient.", "The values without an axis are for grains of all orientations side by side.", "While one sign of carrier conducts, the coefficient depends on how the relaxation time changes with energy, and not on its length. The second set of values has scattering in proportion to the density of states, which in doped crystals missed measurements by more, nearly always falling short, and sometimes had the wrong sign.", "Doping only moves the Fermi level in the static crystal's bands, which is crude at 10²¹ per cm³. Phonon drag and polarons are left out, and whether the crystal can be so doped or so heated isn't calculated.", "The remaining notes are on the crystal's structure and ground state.", "With spin–orbit coupling a gap in r²SCAN is usually too narrow, so it needn't be nearer the real one than the gap without."], "structure": {"cell": {"a": 7.001, "c": 9.904}, "sites": [["Bi", "4f", "1/3", "2/3", 0.0265], ["Ge", "6h", 0.2915, 0.0745, 0.25], ["O", "6h", 0.0662, 0.7999, 0.25], ["O", "12i", 0.0787, 0.6507, 0.603]], "relaxed_in": "r²SCAN", "starting_structure": "a measured one from the Crystallography Open Database"}, "values": {"net_doping_per_cm3": [1e+18, 1e+19, 1e+20, 1e+21], "seebeck_coefficient_microvolt_per_K": {"300 K": [-531, -336, -164, -63], "600 K": [-653, -456, -266, -102], "900 K": [-708, -510, -314, -129]}, "seebeck_coefficient_with_scattering_by_density_of_states_microvolt_per_K": {"300 K": [-473, -276, -90, -39], "600 K": [-565, -367, -177, -58], "900 K": [-630, -432, -238, -81]}, "seebeck_coefficient_by_axis_microvolt_per_K": {"a": {"300 K": [-532, -335, -158, -27], "600 K": [-628, -430, -238, -62], "900 K": [-678, -480, -284, -103]}, "c": {"300 K": [-531, -336, -168, -76], "600 K": [-665, -468, -279, -114], "900 K": [-719, -521, -325, -137]}}, "conductivity_over_relaxation_time_1e18_per_ohm_m_s": {"300 K": [0.028, 0.28, 2.7, 20], "600 K": [0.023, 0.23, 2.3, 18], "900 K": [0.019, 0.19, 1.9, 15]}, "conductivity_over_relaxation_time_by_axis_1e18_per_ohm_m_s": {"a": {"300 K": [0.015, 0.15, 1.4, 8.1], "600 K": [0.011, 0.11, 1.0, 6.2], "900 K": [0.0079, 0.078, 0.75, 5.1]}, "c": {"300 K": [0.056, 0.55, 5.3, 44], "600 K": [0.048, 0.48, 4.7, 41], "900 K": [0.042, 0.42, 4.1, 36]}}, "fermi_level_above_the_conduction_band_bottom_eV": {"300 K": [-0.09, -0.03, 0.05, 0.18], "600 K": [-0.25, -0.13, -0.01, 0.16], "900 K": [-0.45, -0.27, -0.08, 0.14]}, "conductivity_mass_in_electron_masses": {"300 K": [0.99, 1.0, 1.0, 1.4], "600 K": [1.2, 1.2, 1.3, 1.6], "900 K": [1.5, 1.5, 1.5, 1.8]}, "seebeck_mass_in_electron_masses": {"300 K": [1.3, 1.4, 1.5, 2.1], "600 K": [1.7, 1.7, 1.8, 1.8], "900 K": [1.8, 1.8, 1.8, 1.7]}, "highest_power_factor_over_relaxation_time_1e10_W_per_m_K2_s": {"300 K": 11, "600 K": 22, "900 K": 29}, "doping_at_that_power_factor_per_cm3": {"300 K": 5e+20, "600 K": 4e+20, "900 K": 5e+20}, "seebeck_coefficient_at_that_power_factor_microvolt_per_K": {"300 K": -99, "600 K": -158, "900 K": -177}, "with_a_coefficient_of_at_least_100_microvolt_per_K": {"highest_power_factor_over_relaxation_time_1e10_W_per_m_K2_s": {"300 K": 11}, "doping_at_that_power_factor_per_cm3": {"300 K": 5e+20}, "seebeck_coefficient_at_that_power_factor_microvolt_per_K": {"300 K": -100}}, "gap_of_these_bands_eV": 4.37}, "ground_state": {"method": "r²SCAN", "program": "dft", "energy_above_hull_meV_per_atom": 21, "magnetic_order": "none"}, "notes_on_the_results": {"notes": ["The bands are r²SCAN's, corrected by a fit to HSE06's own levels at 36 k-points. Near the edges the fit misses a point that is left out of it by about 3 meV, on average.", "The bands have a gap of 4.37 eV, against a gap of 3.56 eV in r²SCAN with spin–orbit coupling.", "Within 0.3 eV of their bottom, the conduction bands have minima at Γ (one valley) and at K (2 valleys, 0.12 eV higher). Valleys with a barrier of under 15 meV between them count as one. Where two bands cross, the interpolation can make the crossing look like a valley.", "The sums count the calculated bands' states within 1.2 eV of the band edges, with BoltzTraP2's limit on the Fermi function's argument (fd._FD_XMAX) set to 60. For the second set, our script finds the mean squared velocity at each energy in bins of 0.005 meV, on up to eight randomly shifted k-meshes.", "BoltzTraP2 interpolated the bands from 180 k-points that symmetry leaves distinct, and misses further points near the edges by about 1 meV. The crystal's lattice planes lie up to 9.9 Å apart, so each k-point near a band edge was put on a line of 16 across the zone, at right angles to those planes. As a check, the sums were repeated with lines of half as many, and with a Fourier series that is smoother from one line to the next, each time with other random shifts. That changes the given tables of Seebeck coefficients and conductivities by 4% or less, with a coefficient's size taken as at least 86 μV/K and at most 500.", "The highest power factor is sought among the dopings of 10¹⁷ to 10²¹ per cm³ that give the coefficient the carriers' own sign, and leave the Fermi level within 0.5 eV of the gap. At 300 K its coefficient is under 100 μV/K in size, so the carriers' own conduction of heat would leave a poor thermoelectric.", "The remaining notes are on the crystal's structure and ground state.", "Without spin–orbit coupling, a wide gap in r²SCAN of an oxide of Bi is typically within about 10% of the measured edge of absorption."]}, "run_times": {"this_property": ["r²SCAN+SOC single point with band energies, 7 runs (28 atoms, 48 k-points): from 18 s (bands at 6 k-points) to 2.6 min (bands at 43 k-points) on 16 vCPUs, summing to 9.3 min.", "Gaussian-process model of a hybrid's correction to the bands, 3 runs: 1 s each on 4 vCPUs (AMD EPYC), summing to 3 s.", "HSE06+SOC single point with band energies, 5 runs (28 atoms, 18 k-points, bands at 6 k-points, light settings): 4.3 to 5.3 min each on 16 vCPUs (AMD EPYC), summing to 23 min.", "BoltzTraP2, band interpolation and Boltzmann transport, 3 runs (28 atoms, 11 bands): from 8 s (100 irreducible k-points) to 11 s (180 irreducible k-points) on 4 vCPUs (AMD EPYC), summing to 28 s.", "BoltzTraP2, band interpolation and search for valleys (28 atoms, 11 bands, 56 irreducible k-points): 3 s on 4 vCPUs (AMD EPYC).", "Together these used 8.7 vCPU-hours."]}}